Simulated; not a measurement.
{"material": "AgMg(110) on C-ended WC(0001) (tungsten carbide structure)", "family": "metal films on conducting carbides and nitrides", "design": {"metal": "AgMg(110)", "substrate": "WC(0001):C"}, "interface": "AgMg(110) on C-ended WC(0001) (tungsten carbide structure)", "metal_structure": "caesium chloride", "model": "A clean film on a clean face, at 0 K. It is strained to a common cell with at least six of its atoms to a layer, and never to a smaller one or a multiple of that, even where the two lattices match, so it usually meets the face at many different sites. The work of adhesion is the work to part them, or twice the metal's surface energy if that is less. The contact angle follows from it by the Young–Dupré equation.", "method": "r²SCAN+rVV10 with PAW at 450 eV, in the DFT code. The learned potential PET-MAD searched for the face's reconstruction and the film's placing, and DFT relaxed the lowest that it found, with the ceramic's lower half held and the film's outer layers rigid. There is no dipole correction. Each material's crystal and surface energy, and an insulator's band edges, were calculated once beforehand, and aren't among this design's timed runs.", "check_against_measurements": {"summary": "The work of adhesion was compared with published wetting, mostly read at second hand (Samsonov 1980, Xiao 1996, Nicholas 1998, Frage 2002, and others). Nearly all is of liquid drops, whose works were divided by 0.78, the median ratio of the liquids' measured tensions to the calculated surface energies. Only six pairs on these crystals were scored, too few for a verdict. Changes between Ag, Cu, Co and Ni on TiN were 0.89 J/m² off, against 1.68 for predicting none. The one change of substrate was 2.7 J/m² off, against a single doubtful angle for Co on ZrN, so the least change is supported only for a change of metal. On TiN and TiC, Ag, Cu, Co and Sn came out 0.5 to 1.2 J/m² too high. Pairs that reacted in the laboratory or were disputed were left out, though some are allowed here, such as Co on TiC. The angle was not scored, and the height is unchecked. Those six are all on the rock salt structure. Two that were found later, Cu on Mo₂C and Ag on Ti₂SnC, were missed by 0.1 and 0.2 J/m². The second was calculated to wet fully, so its value is just twice silver's surface energy. The other structures are unchecked, as are films of Sb, Bi and compounds.", "properties": {"work of adhesion": {"bar": "missed, with an error in a change of 1.30 J/m² where at most 0.45 was allowed, on 4 independent changes where 8 were needed", "least_change_taken_as_resolved": "1.5 J/m²"}}}, "warnings": ["The film is perfectly ordered, and none of its elements is let gather at a face. Its contact angle is only formal."], "caution": "Some of these results are doubtful; see the notes after them.", "work_of_adhesion_J_per_m2": 2.18, "work_to_part_J_per_m2": 3.83, "work_to_part_before_sides_relax_J_per_m2": 4.51, "work_to_part_by_PET_MAD_J_per_m2": 3.88, "given_back_as_sides_relax_J_per_m2": {"film": 0.23, "ceramic": 0.45}, "contact_angle_degrees": 0, "metal_surface_energy_J_per_m2": 1.09, "ceramic_surface_energy_mean_of_both_faces_J_per_m2": 5.39, "first_layer_above_highest_ceramic_atom_angstrom": 1.59, "first_layer_to_nearest_ceramic_atom": {"Ag–W": {"least_angstrom": 2.88, "mean_angstrom": 2.9, "film_atoms": 5, "film_atoms_near_the_least": 5, "near_means_within_angstrom": 0.35}, "Ag–C": {"least_angstrom": 2.3, "mean_angstrom": 2.33, "film_atoms": 5, "film_atoms_near_the_least": 5, "near_means_within_angstrom": 0.35}, "Mg–W": {"least_angstrom": 2.76, "mean_angstrom": 2.78, "film_atoms": 5, "film_atoms_near_the_least": 5, "near_means_within_angstrom": 0.35}, "Mg–C": {"least_angstrom": 2.22, "mean_angstrom": 2.25, "film_atoms": 5, "film_atoms_near_the_least": 5, "near_means_within_angstrom": 0.35}}, "in_the_top_angstrom_of_a_cell_of_the_bare_face": "1 C", "area_angstrom2": 73.2, "film_principal_strains": [0.0248, -0.0658], "angle_as_laid_between_film_shortest_in_plane_bond_and_face_shortest_repeat_degrees": 15.3, "k_mesh": [4, 3, 1], "crystals": ["AgMg is indexed in Pm-3m, with a = 3.288 Å, as DFT relaxed it. It started from the Crystallography Open Database's entry 1509456, which PET-MAD relaxed first."], "structure_relaxed_by_PET_MAD": {"cell_angstrom": [[-1.453, 7.552, 0.0], [-8.72, -5.035, 0.0], [0.0, 0.0, 26.851]], "elements": ["W", "W", "W", "W", "W", "W", "W", "W", "W", "W", "C", "C", "C", "C", "C", "C", "C", "C", "C", "C", "W", "W", "W", "W", "W", "W", "W", "W", "W", "W", "C", "C", "C", "C", "C", "C", "C", "C", "C", "C", "W", "W", "W", "W", "W", "W", "W", "W", "W", "W", "C", "C", "C", "C", "C", "C", "C", "C", "C", "C", "Mg", "Mg", "Mg", "Mg", "Mg", "Ag", "Ag", "Ag", "Ag", "Ag", "Mg", "Mg", "Mg", "Mg", "Mg", "Ag", "Ag", "Ag", "Ag", "Ag", "Mg", "Mg", "Mg", "Mg", "Mg", "Ag", "Ag", "Ag", "Ag", "Ag", "Mg", "Mg", "Mg", "Mg", "Mg", "Ag", "Ag", "Ag", "Ag", "Ag"], "positions_angstrom": [[-7.267, -2.518, 5.5], [-8.72, -0.0, 5.5], [-5.814, 5.034, 5.5], [-5.814, -0.0, 5.5], [-7.267, 2.517, 5.5], [-2.907, -0.0, 5.5], [-4.36, 2.517, 5.5], [-1.454, 7.551, 5.5], [-1.454, 2.517, 5.5], [-2.907, 5.034, 5.5], [-7.267, -0.839, 6.859], [-8.72, 1.678, 6.859], [-4.36, -0.839, 6.859], [-5.814, 1.678, 6.859], [-7.267, 4.195, 6.859], [-2.907, 1.678, 6.859], [-4.36, 4.195, 6.859], [-8.72, -3.357, 6.859], [-1.454, 4.195, 6.859], [-2.907, 6.712, 6.859], [-7.267, -2.517, 8.296], [-8.72, 0.0, 8.296], [-4.36, -2.517, 8.296], [-5.813, -0.0, 8.296], [-7.267, 2.517, 8.296], [-2.907, -0.0, 8.296], [-4.36, 2.517, 8.296], [0.0, 0.0, 8.296], [-1.453, 2.517, 8.296], [-2.907, 5.034, 8.296], [-7.273, -0.841, 9.68], [-8.723, 1.674, 9.693], [-4.359, -0.84, 9.66], [-5.81, 1.686, 9.662], [-5.818, -3.357, 9.676], [-2.896, 1.679, 9.675], [-4.355, 4.197, 9.666], [-8.722, -3.36, 9.689], [-1.452, 4.197, 9.687], [-1.448, -0.835, 9.685], [-7.273, -2.51, 11.209], [-8.726, -0.002, 11.223], [-4.362, -2.52, 11.168], [-5.805, -0.002, 11.168], [-7.258, 2.516, 11.19], [-2.901, 0.002, 11.175], [-4.33, 2.521, 11.159], [-0.002, -0.007, 11.226], [-1.45, 2.522, 11.195], [-2.907, 5.044, 11.181], [-7.237, -0.833, 12.428], [-8.694, 1.647, 12.474], [-4.38, -0.866, 12.359], [-5.737, 1.711, 12.333], [-5.782, -3.349, 12.399], [-2.875, 1.67, 12.457], [-4.37, 4.187, 12.394], [-8.738, -3.353, 12.443], [-1.493, 4.217, 12.473], [-1.487, -0.832, 12.464], [-4.58, 12.537, 13.965], [-4.912, 7.616, 13.972], [-8.64, 3.368, 13.773], [-8.314, 8.5, 13.835], [-2.779, 10.125, 13.971], [-2.324, 7.491, 14.516], [-5.896, 10.063, 14.084], [-8.535, 5.956, 14.497], [-5.944, 4.942, 14.108], [-10.714, 7.786, 14.43], [-1.578, 6.553, 16.804], [-3.921, 8.67, 16.669], [-7.123, 5.1, 16.674], [-6.266, 10.715, 16.653], [-9.44, 7.09, 16.762], [-4.405, 5.94, 16.378], [-6.683, 7.953, 16.252], [-9.884, 4.289, 16.411], [-9.024, 9.846, 16.363], [-3.514, 11.401, 16.487], [-4.657, 12.395, 19.027], [-5.529, 6.857, 19.027], [-8.727, 3.333, 19.027], [-7.855, 8.871, 19.027], [-2.332, 10.382, 19.027], [-2.768, 7.613, 19.027], [-5.093, 9.626, 19.027], [-8.291, 6.102, 19.027], [-5.965, 4.088, 19.027], [-10.616, 8.116, 19.027], [-1.605, 6.606, 21.351], [-3.931, 8.62, 21.351], [-7.128, 5.095, 21.351], [-6.256, 10.633, 21.351], [-9.453, 7.109, 21.351], [-4.367, 5.85, 21.351], [-6.692, 7.864, 21.351], [-9.89, 4.34, 21.351], [-9.018, 9.878, 21.351], [-3.495, 11.388, 21.351]]}, "structure_relaxed_by_DFT": {"cell_angstrom": [[-1.453, 7.552, 0.0], [-8.72, -5.035, 0.0], [0.0, 0.0, 26.851]], "elements": ["W", "W", "W", "W", "W", "W", "W", "W", "W", "W", "C", "C", "C", "C", "C", "C", "C", "C", "C", "C", "W", "W", "W", "W", "W", "W", "W", "W", "W", "W", "C", "C", "C", "C", "C", "C", "C", "C", "C", "C", "W", "W", "W", "W", "W", "W", "W", "W", "W", "W", "C", "C", "C", "C", "C", "C", "C", "C", "C", "C", "Mg", "Mg", "Mg", "Mg", "Mg", "Ag", "Ag", "Ag", "Ag", "Ag", "Mg", "Mg", "Mg", "Mg", "Mg", "Ag", "Ag", "Ag", "Ag", "Ag", "Mg", "Mg", "Mg", "Mg", "Mg", "Ag", "Ag", "Ag", "Ag", "Ag", "Mg", "Mg", "Mg", "Mg", "Mg", "Ag", "Ag", "Ag", "Ag", "Ag"], "positions_angstrom": [[-7.267, -2.518, 5.5], [-8.72, -0.0, 5.5], [-5.814, 5.034, 5.5], [-5.814, -0.0, 5.5], [-7.267, 2.517, 5.5], [-2.907, -0.0, 5.5], [-4.36, 2.517, 5.5], [-1.454, 7.551, 5.5], [-1.454, 2.517, 5.5], [-2.907, 5.034, 5.5], [-7.267, -0.839, 6.859], [-8.72, 1.678, 6.859], [-4.36, -0.839, 6.859], [-5.814, 1.678, 6.859], [-7.267, 4.195, 6.859], [-2.907, 1.678, 6.859], [-4.36, 4.195, 6.859], [-8.72, -3.357, 6.859], [-1.454, 4.195, 6.859], [-2.907, 6.712, 6.859], [-7.267, -2.517, 8.296], [-8.72, 0.0, 8.296], [-4.36, -2.517, 8.296], [-5.813, 0.0, 8.296], [-7.267, 2.517, 8.296], [-2.907, 0.0, 8.296], [-4.36, 2.517, 8.296], [0.0, 0.0, 8.296], [-1.453, 2.517, 8.296], [-2.907, 5.034, 8.296], [-7.27, -0.839, 9.668], [-8.722, 1.679, 9.669], [-4.36, -0.841, 9.664], [-5.81, 1.679, 9.67], [-5.812, -3.354, 9.669], [-2.908, 1.679, 9.667], [-4.36, 4.192, 9.67], [-8.718, -3.356, 9.669], [-1.454, 4.197, 9.664], [-1.451, -0.839, 9.665], [-7.265, -2.515, 11.164], [-8.735, -0.0, 11.164], [-4.356, -2.51, 11.166], [-5.809, 0.004, 11.153], [-7.259, 2.518, 11.158], [-2.905, -0.005, 11.15], [-4.359, 2.504, 11.168], [-0.006, -0.003, 11.163], [-1.455, 2.522, 11.156], [-2.903, 5.033, 11.159], [-7.272, -0.825, 12.354], [-8.711, 1.692, 12.364], [-4.365, -0.824, 12.396], [-5.826, 1.665, 12.412], [-5.804, -3.354, 12.373], [-2.881, 1.658, 12.387], [-4.353, 4.187, 12.365], [-8.72, -3.352, 12.361], [-1.468, 4.189, 12.403], [-1.464, -0.85, 12.399], [-4.363, 12.582, 13.958], [-4.392, 7.499, 13.911], [-7.267, 2.596, 13.928], [-7.319, 7.505, 13.933], [-2.822, 10.094, 13.947], [-1.492, 7.631, 14.051], [-5.733, 9.952, 14.049], [-8.697, 5.118, 14.063], [-5.765, 4.976, 14.064], [-10.237, 7.638, 14.072], [-1.559, 6.488, 16.513], [-3.827, 8.661, 16.584], [-7.093, 5.061, 16.49], [-6.222, 10.729, 16.53], [-9.354, 6.952, 16.51], [-4.344, 5.904, 16.412], [-6.514, 7.96, 16.513], [-9.838, 4.197, 16.452], [-9.008, 9.705, 16.614], [-3.437, 11.364, 16.434], [-4.551, 12.401, 18.887], [-5.423, 6.863, 18.887], [-8.621, 3.339, 18.887], [-7.749, 8.877, 18.887], [-2.226, 10.388, 18.887], [-2.662, 7.619, 18.887], [-4.987, 9.632, 18.887], [-8.185, 6.108, 18.887], [-5.859, 4.094, 18.887], [-10.51, 8.122, 18.887], [-1.499, 6.612, 21.212], [-3.825, 8.626, 21.212], [-7.022, 5.101, 21.212], [-6.15, 10.639, 21.212], [-9.347, 7.115, 21.212], [-4.261, 5.856, 21.212], [-6.586, 7.87, 21.212], [-9.783, 4.346, 21.212], [-8.911, 9.884, 21.212], [-3.389, 11.394, 21.212]]}, "work_of_adhesion_is_capped": "The calculated work to part is larger than the metal's own work of cohesion, so the work of adhesion is the latter. The work to part is the interface's, and a margin of under about 0.1 J/m² doesn't settle which would break first.", "notes_on_the_results": {"warnings": ["The first layer's atoms have moved sideways against one another by 1.0 Å in rms, so that layer has turned or rearranged under the rest of the film, and the results are for that structure. In PET-MAD this placing takes 3.88 J/m² to part, against a median of 3.87 for all 16.", "Relaxed from where they part, the two sides would give 4.03 J/m². The work to part is less, since a side lies lower when it's relaxed as it was first made."]}, "run_times": ["search of a film's placings with PET-MAD (100 atoms): 103 s on 16 vCPUs (AMD EPYC).", "r²SCAN+rVV10 relaxation of a slab, 5 runs (40 to 100 atoms): 28 to 1,160 s each on 16 vCPUs (AMD EPYC)."]}